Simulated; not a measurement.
{"material": "Hf2Ge", "space_group": "I4/mcm (140)", "method": "Plane-wave PAW DFT in our DFT code, on a perfect, fully ordered crystal, which may really be disordered, or stable only at another pressure or temperature. The main method, r²SCAN, relaxed it at 0 K within its space group, and searched its primitive cell for a lower electronic or magnetic state. Its Fermi surface is in r²SCAN, PBEsol, LAK (the meta-GGA of Lebeda, Aschebrock and Kümmel), HSE06 and r²SCAN with spin–orbit coupling, all from that structure and any moments, with no further search. Spin–orbit coupling is left out unless it's named. The interpolated bands were cut into sheets at a row of energies, for a thermal mean at 295 K, and Chambers's formula was summed over the electrons' semiclassical orbits on them, without magnetic breakdown. Except in any section on phonons, the scattering isn't calculated. Every state is assumed to have either the same mean free path λ or the same relaxation time, whose size then cancels from the weak-field Hall coefficient. In r²SCAN, PBEsol, LAK, HSE06 and r²SCAN with spin–orbit coupling the sheets are the program's coarser ones, since the run with the usual ones failed. The Hall tensors for assumed scattering in r²SCAN, PBEsol, LAK, HSE06 and r²SCAN with spin–orbit coupling, at 295 K, and any bands' parts of them, come instead from further runs, in which our own code summed the weak-field limit of Chambers's formula over the sheets' triangles, with no orbits. Those sheets were cut at the usual accuracy, though in PBEsol, LAK, HSE06 and r²SCAN with spin–orbit coupling without the program's optional refinement.", "definitions": "The Hall tensor R is that of E = (R B) × J, and is negative for electrons. Its mean is a third of its trace. The Hall density is 1/|eR|, from that mean, and counts the carriers only for a single round pocket. ρλ is the resistivity times an equal path, and its mean is that of the mean conductivity. The Hall mobility is the size of the mean R over the mean resistivity, so in an anisotropic metal it mixes directions. It's left out where the anisotropy is extreme, or puts it above the mobility for every choice of axes. The ballistic conductance is per area of the named plane. x lies along a, y in the plane of a and b, and z at right angles to both.", "tests": "Our tests, as shares of a Hall tensor's largest component (or of 0.5e-10 m³/C, if that is more), for assumed scattering: in the main method, finer meshes and sheets moved about 4,000 metals' tensors at 0 K by a median 0.3%, about one in 100 by over 10%, and the worst by 56%. Our own sum over the triangles stands in for the orbits where the usual sheets failed, where ρλ differs over tenfold between directions, or where the tensors at 0 and 295 K lie very far apart. In PBEsol, VASP with BoltzTraP2 repeated 131 cells of up to 8 atoms within a median 2.5% for equal paths and 5% for equal times, though a tenth were over about 20% off, and the worst 73%. The finer settings moved the mean transverse magnetoresistance at 100 T nm by a median 0.3% of itself and up to 20%, where it's over 0.001%. HSE06's k-mesh is twice as coarse as the others', and neither it nor the phonons' meshes were tested.", "lab_check": "Our Hall coefficients missed their lab check, which was fixed beforehand for equal paths. In 15 nonmagnetic compounds at room temperature, two of them silicides and none an aluminide, the main method's differed from the measured ones by a median 59%, with one sign wrong, and 5 of 14 elements' signs were wrong too. For equal times the compounds' differed by 57%, with no sign wrong. With the phonons' own scattering they differed by 39%, with no sign wrong, in the 14 that gave a value. Most of the measurements are of films or were read off figures, and three doubtful ones were left out. Other studies of three of our worst misses, which we looked for only afterwards, differ from those used by up to tenfold and lie nearer to ours, so these figures may overstate our errors up to twofold.", "series": ["The Ge–Hf system: Hall coefficients", "Crystals in I4/mcm with 4 Hf and 2 X in the primitive cell: Hall coefficients"], "doubts": ["Some of these results are doubtful; see the notes after them."], "with_the_phonons'_scattering": {"method": "The linearised Boltzmann equation was solved at 295 K, at each functional's own 0 K lattice and without spin–orbit coupling, with harmonic phonons and their couplings from density-functional perturbation theory. It leaves out thermal expansion, anharmonicity, defects and all other scattering. The mean free path is ρλ over the resistivity, averaged over three axes.", "by_method": {"r²SCAN": {"Hall_coefficient_1e-10_m3_C": {"field along a": 3.41, "field along c": 23.6, "mean": 10.1}, "resistivity_uohm_cm": {"along a": 35.5, "along c": 13.8, "mean": 23.3}, "mean_free_path_nm": 8.3, "Hall_mobility_cm2_V_s": 43.0, "cell_lengths_A": [6.603, 6.603, 5.282]}}, "the_resistivity's_lab_check": "This method missed its lab check. At room temperature the main method differed from the measured phonon-limited resistivities of 10 compounds by a factor of 1.6 on average (7 too low). Studies of one compound can differ by 70%. It differed from 16 less certain values, most of which include defects' resistance, by a factor of 1.9 on average (15 too low)."}, "Hall_coefficient_at_295_K_for_assumed_scattering_1e-10_m3_C": {"r²SCAN": {"equal_mean_free_paths": {"field along a": 3.08, "field along c": 11.9, "mean": 6.03}, "equal_relaxation_times": {"field along a": 3.23, "field along c": 20.3, "mean": 8.92}}, "PBEsol": {"equal_mean_free_paths": {"field along a": 3.39, "field along c": 10.6, "mean": 5.8}, "equal_relaxation_times": {"field along a": 2.77, "field along c": 18.8, "mean": 8.12}}, "LAK": {"equal_mean_free_paths": {"field along a": 0.844, "field along c": 13.3, "mean": 4.99}, "equal_relaxation_times": {"field along a": 2.65, "field along c": 21.5, "mean": 8.92}}, "HSE06": {"equal_mean_free_paths": {"field along a": 0.857, "field along c": 14.3, "mean": 5.33}, "equal_relaxation_times": {"field along a": 2.74, "field along c": 22.9, "mean": 9.47}}, "r²SCAN with spin–orbit coupling": {"equal_mean_free_paths": {"field along a": 2.81, "field along c": 12.4, "mean": 6.01}, "equal_relaxation_times": {"field along a": 3.0, "field along c": 20.5, "mean": 8.84}}}, "its_mean_for_equal_paths": {"sign": "All 5 methods with a value have it positive, though they share that assumption.", "range_across_methods_1e-10_m3_C": 1.04, "as_percent_of_their_mean_size": 18.0}, "from_that_mean": {"r²SCAN": {"sign": "as of holes", "Hall_density_1e22_per_cm3": 1.03, "Hall_density_per_atom": 0.199, "Hall_mobility_for_each_nm_of_path_cm2_V_s": 3.17}, "PBEsol": {"sign": "as of holes", "Hall_density_1e22_per_cm3": 1.08, "Hall_density_per_atom": 0.207, "Hall_mobility_for_each_nm_of_path_cm2_V_s": 3.15}, "LAK": {"sign": "as of holes", "Hall_density_1e22_per_cm3": 1.25, "Hall_density_per_atom": 0.24, "Hall_mobility_for_each_nm_of_path_cm2_V_s": 2.55}, "HSE06": {"sign": "as of holes", "Hall_density_1e22_per_cm3": 1.17, "Hall_density_per_atom": 0.225, "Hall_mobility_for_each_nm_of_path_cm2_V_s": 2.68}, "r²SCAN with spin–orbit coupling": {"sign": "as of holes", "Hall_density_1e22_per_cm3": 1.04, "Hall_density_per_atom": 0.199, "Hall_mobility_for_each_nm_of_path_cm2_V_s": 3.12}}, "by_band_in_r²SCAN_for_equal_paths": {"about": "The bands near the Fermi level, upwards in energy, but for those with next to no part. Two that a screw axis sticks together on a face of the zone count as one.", "bands": [{"percent_of_the_conductivity": 0.0, "part_of_the_mean_Hall_coefficient_1e-10_m3_C": 0.008}, {"percent_of_the_conductivity": 9.7, "part_of_the_mean_Hall_coefficient_1e-10_m3_C": 2.6}, {"percent_of_the_conductivity": 35.6, "part_of_the_mean_Hall_coefficient_1e-10_m3_C": 7.69}, {"percent_of_the_conductivity": 54.7, "part_of_the_mean_Hall_coefficient_1e-10_m3_C": -4.26}, {"percent_of_the_conductivity": 0.0, "part_of_the_mean_Hall_coefficient_1e-10_m3_C": -0.007}]}, "magnetoresistance": {"about": "The rise of the resistivity in a field, in % and to no finer than 0.001, for equal paths. It depends only on the field times the path. A mean is over fields and currents along x, y and z. These values have no lab check.", "transverse_mean": {"r²SCAN": {"100 T nm": 2.9, "1000 T nm": 64.0}, "PBEsol": {"100 T nm": 2.4, "1000 T nm": 58.0}, "LAK": {"100 T nm": 3.0, "1000 T nm": 65.0}, "HSE06": {"100 T nm": 3.0, "1000 T nm": 66.0}, "r²SCAN with spin–orbit coupling": {"100 T nm": 2.8, "1000 T nm": 63.0}}, "longitudinal_mean": {"r²SCAN": {"100 T nm": 1.1, "1000 T nm": 15.0}, "PBEsol": {"100 T nm": 0.88, "1000 T nm": 13.0}, "LAK": {"100 T nm": 1.2, "1000 T nm": 18.0}, "HSE06": {"100 T nm": 1.3, "1000 T nm": 18.0}, "r²SCAN with spin–orbit coupling": {"100 T nm": 1.0, "1000 T nm": 15.0}}, "in_r²SCAN_at_100_T_nm": {"field along x": {"current along x": 1.5, "current along y": 3.4, "current along z": 4.0}, "field along y": {"current along x": 3.4, "current along y": 1.5, "current along z": 4.0}, "field along z": {"current along x": 1.2, "current along y": 1.2, "current along z": 0.3}}}, "Fermi_surface": {"r²SCAN": {"rho_lambda_1e-16_ohm_m2": {"along a": 30.2, "along c": 10.9, "mean": 19.0}, "mean_speed_1e5_m_s": 5.67, "ballistic_conductance_1e15_S_m2": {"(001)": 0.543, "(100)": 0.277, "(110)": 0.279, "(101)": 0.479, "(111)": 0.44}}, "PBEsol": {"rho_lambda_1e-16_ohm_m2": {"along a": 29.5, "along c": 10.5, "mean": 18.4}, "mean_speed_1e5_m_s": 5.25, "ballistic_conductance_1e15_S_m2": {"(001)": 0.565, "(100)": 0.285, "(110)": 0.287, "(101)": 0.495, "(111)": 0.453}}, "LAK": {"rho_lambda_1e-16_ohm_m2": {"along a": 30.7, "along c": 11.4, "mean": 19.6}, "mean_speed_1e5_m_s": 5.95, "ballistic_conductance_1e15_S_m2": {"(001)": 0.522, "(100)": 0.273, "(110)": 0.272, "(101)": 0.462, "(111)": 0.425}}, "HSE06": {"rho_lambda_1e-16_ohm_m2": {"along a": 32.5, "along c": 11.2, "mean": 19.9}, "mean_speed_1e5_m_s": 6.54, "ballistic_conductance_1e15_S_m2": {"(001)": 0.527, "(100)": 0.262, "(110)": 0.261, "(101)": 0.461, "(111)": 0.422}}, "r²SCAN with spin–orbit coupling": {"rho_lambda_1e-16_ohm_m2": {"along a": 30.4, "along c": 11.1, "mean": 19.2}, "mean_speed_1e5_m_s": 5.55, "ballistic_conductance_1e15_S_m2": {"(001)": 0.535, "(100)": 0.275, "(110)": 0.276, "(101)": 0.473, "(111)": 0.434}}}, "at_0_K": {"Hall_coefficient_1e-10_m3_C": {"r²SCAN": {"equal_mean_free_paths": {"field along a": 3.09, "field along c": 9.8, "mean": 5.32}, "equal_relaxation_times": {"field along a": 3.33, "field along c": 19.7, "mean": 8.79}}}, "largest_change_of_a_component_with_finer_meshes_and_sheets_in_r²SCAN": {"equal_mean_free_paths": {"1e-10_m3_C": 0.022, "percent_of_the_largest_component": 0.2}, "equal_relaxation_times": {"1e-10_m3_C": 0.008, "percent_of_the_largest_component": 0.0}}}, "copper_calculated_likewise": {"Hall_coefficient_at_295_K_1e-10_m3_C": {"with_the_phonons'_scattering": {"r²SCAN": -0.399, "PBEsol": -0.389, "RPBE": -0.477}, "equal_mean_free_paths": {"r²SCAN": -0.357, "PBEsol": -0.358, "LAK": -0.35, "HSE06": -0.375}, "equal_relaxation_times": {"r²SCAN": -0.452, "PBEsol": -0.453, "LAK": -0.444, "HSE06": -0.472}}, "transverse_magnetoresistance_at_100_T_nm_percent": {"r²SCAN": 0.027, "PBEsol": 0.027, "LAK": 0.027, "HSE06": 0.028}}, "structure_in_r²SCAN": {"conventional_cell": {"lengths_A": [6.6031, 6.6031, 5.2825], "angles_deg": [90.0, 90.0, 90.0]}, "primitive_vectors_A": [[-3.3015, 3.3015, 2.6412], [3.3015, -3.3015, 2.6412], [3.3015, 3.3015, -2.6412]], "fractional_sites": [["Hf", 0.6553, 0.1553, 0.8105], ["Hf", 0.3447, 0.8447, 0.1895], ["Hf", 0.1553, 0.3447, 0.5], ["Hf", 0.8447, 0.6553, 0.5], ["Ge", 0.25, 0.25, 0.0], ["Ge", 0.75, 0.75, 0.0]]}, "notes_on_the_results": {"doubts": ["In r²SCAN its ρλ differs 2.8-fold between directions, so a polycrystal's Hall coefficient can lie far from this mean."]}, "run_times": ["r²SCAN relaxation of the crystal, with a search for lower electronic states, in our DFT code (6 atoms): 459 s on 32 vCPUs (AMD EPYC).", "r²SCAN Fermi sheets at 295 K, with their orbits in a magnetic field, in our DFT code, in which at least one calculation stopped for want of memory: 157 s on 16 vCPUs (AMD EPYC 9755).", "r²SCAN Fermi sheets at 295 K, with their orbits in a magnetic field, in our DFT code (6 atoms): 92 s on 16 vCPUs (Intel Xeon).", "r²SCAN Fermi sheets at 0 K, with their orbits in a magnetic field, in our DFT code, 2 runs (6 atoms): 77 to 130 s each on 16 vCPUs (AMD EPYC 9755, Intel Xeon).", "PBEsol Fermi sheets at 295 K, with their orbits in a magnetic field, in our DFT code, in which at least one calculation stopped for want of memory: 132 s on 16 vCPUs (Intel Xeon).", "PBEsol Fermi sheets at 295 K, with their orbits in a magnetic field, in our DFT code (6 atoms): 59 s on 16 vCPUs (AMD EPYC 9755).", "LAK Fermi sheets at 295 K, with their orbits in a magnetic field, in our DFT code, in which at least one calculation stopped for want of memory: 139 s on 16 vCPUs (Intel Xeon).", "LAK Fermi sheets at 295 K, with their orbits in a magnetic field, in our DFT code (6 atoms): 23 s on 16 vCPUs (AMD EPYC 9R45).", "HSE06 Fermi sheets at 295 K, with their orbits in a magnetic field, in our DFT code, in which at least one calculation stopped for want of memory: 152 s on 16 vCPUs (Intel Xeon).", "HSE06 Fermi sheets at 295 K, with their orbits in a magnetic field, in our DFT code (6 atoms): 51 s on 16 vCPUs (Intel Xeon).", "r²SCAN with spin–orbit coupling Fermi sheets at 295 K, with their orbits in a magnetic field, in our DFT code, in which at least one calculation stopped for want of memory: 351 s on 16 vCPUs (Intel Xeon).", "r²SCAN with spin–orbit coupling Fermi sheets at 295 K, with their orbits in a magnetic field, in our DFT code (6 atoms): 80 s on 16 vCPUs (AMD EPYC).", "r²SCAN phonons and their Hall coefficient, in our DFT code (6 atoms): 2,102 s on 32 vCPUs (AMD EPYC).", "r²SCAN Fermi sheets at 295 K, for the sum over their triangles, in our DFT code (6 atoms): 166 s on 16 vCPUs (AMD EPYC).", "PBEsol Fermi sheets at 295 K, for the sum over their triangles, in our DFT code (6 atoms): 37 s on 16 vCPUs (AMD EPYC).", "LAK Fermi sheets at 295 K, for the sum over their triangles, in our DFT code (6 atoms): 40 s on 16 vCPUs (Intel Xeon).", "HSE06 Fermi sheets at 295 K, for the sum over their triangles, in our DFT code (6 atoms): 85 s on 16 vCPUs (AMD EPYC).", "r²SCAN with spin–orbit coupling Fermi sheets at 295 K, for the sum over their triangles, in our DFT code (6 atoms): 69 s on 16 vCPUs (AMD EPYC)."]}